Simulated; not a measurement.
{"formula": "Ag2CuF6", "space_group": "P2_1/c", "property": "electric field gradients and quadrupole couplings", "method": {"name": "r²SCAN+U (U = 3 eV on Cu)", "program": "dft", "known_error": "In our tests on 74 crystals, none a known magnet or with a U, 83 quadrupole couplings lay typically 10% from the measured ones, but small ones can be far off, and in four salts with nearly degenerate d orbitals Fe's Mössbauer splittings were mostly 1.6 to 3 times too large."}, "notes": ["The gradients are for atoms at rest. Vzz is the tensor's principal value of largest size. A coupling is the size of eQVzz/h, for the isotope's tabulated quadrupole moment Q (Stone, IAEA, INDC(NDS)-0833, 2021). A site's number counts its element's sites in the structure's order.", "The remaining notes are on the crystal's structure and ground state.", "r²SCAN+U can choose the wrong magnetic order, or give one to a crystal that really has none.", "Where Cu is beyond divalent, the gap and the moments can be false: r²SCAN with a U gave both to LaCuO₃, whose films are paramagnetic metals (Wang et al., arXiv:2504.07369, 2025)."], "caution": "The crystal's structure or ground state is in some doubt; see the notes after the results.", "structure": {"cell": {"a": 5.602, "b": 4.974, "c": 10.413, "beta": 114.25}, "sites": [["Ag", "4e", 0.3164, 0.0264, 0.8186], ["Cu", "2a", 0, 0, 0], ["F", "4e", -0.0138, 0.7268, 0.6471], ["F", "4e", 0.2646, 0.7082, 0.4752], ["F", "4e", 0.3632, 0.1986, 0.1801]], "relaxed_in": "r²SCAN+U (U = 3 eV on Cu)", "starting_structure": "a calculated one from the Alexandria database"}, "values": {"sites": {"Ag": {"Vzz_1e21_V_per_m2": -16.1, "asymmetry": 0.35}, "Cu": {"Vzz_1e21_V_per_m2": -21.7, "asymmetry": 0.13, "Vzz_axis": "at 89° to its shortest bond (to F)", "isotope": "63Cu", "quadrupole_coupling_size_MHz": 115, "highest_NQR_line_MHz": 57.8}, "F1": {"Vzz_1e21_V_per_m2": -10.7, "asymmetry": 0.34}, "F2": {"Vzz_1e21_V_per_m2": -8.25, "asymmetry": 0.71}, "F3": {"Vzz_1e21_V_per_m2": 14.7, "asymmetry": 0.6}}}, "ground_state": {"method": "r²SCAN+U", "program": "dft", "energy_above_hull_meV_per_atom": 57, "magnetic_order": "antiferromagnetic"}, "notes_on_the_results": {"notes": ["Among the atoms of Cu, Vzz lies along 2 different directions.", "By Löwdin's projections, Cu's d orbitals hold 9.16 electrons, and dxy + dx²−y² − (dxz + dyz)/2 − dz² is −0.76, with z along the axis of Vzz. These counts move charge from anions to cations, so they compare only between sites with like neighbours, and to about 0.03 electron. A positive imbalance makes Vzz more positive, but uneven p orbitals, which aren't counted, often outweigh it.", "The gradients are those of the magnetic state, whose order, uneven filling of the orbitals or slight distortion can give a site a gradient or an asymmetry that the structure's symmetry forbids. Where it makes a site's atoms differ, the largest is given. Vzz runs from −8.25 to +8.14 at F2. An NQR line leaves out the hyperfine field of that order, which would split it.", "The remaining notes are on the crystal's structure and ground state.", "Another structure of this formula, one from OQMD in space group P4_2/mnm, lies 13 meV per atom below the crystal.", "In its magnetic order, a distortion shifts atoms by up to 0.01 Å, which is averaged out in the structure that is given.", "The electrons with a U may settle in several states, and this is the lowest that a search found in this cell.", "The crystal has moments on Ag, which has no U, and in our tests on such compounds the gap in r²SCAN+U was typically a third of HSE06's."]}, "run_times": {"this_property": ["r²SCAN+U single point with electric field gradients (36 atoms, 80 k-points, spin-polarised): 94 s on 16 vCPUs (AMD EPYC).", "r²SCAN+U single point (36 atoms, 80 k-points, spin-polarised): 1.8 min on 16 vCPUs (AMD EPYC).", "Together these used 54 vCPU-minutes."]}}